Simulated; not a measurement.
{"formula": "Ba2YCu4O8", "space_group": "Cmmm", "property": "relaxed structure and ground state", "method": {"name": "PBE0", "program": "dft", "in_general": "The crystal is relaxed with density functional theory in a plane-wave PAW code, using PBE0, a hybrid functional with a quarter of exact exchange, with spin. DFT starts from a learned potential's guess (PET-MAD or PET-OMat) where that lies near the starting structure, and from the starting structure too where the guess goes far. A few collinear magnetic orders are tried wherever a moment survives, and the relaxation keeps the starting symmetry unless such an order lowers it. All this is at 0 K, for perfectly ordered crystals, without zero-point energy, spin–orbit coupling, a Hubbard U or long-range dispersion forces. Here r²SCAN relaxes each crystal first and searches its magnetic orders. PBE0 then relaxes it again on a coarser k-mesh, and its energy is corrected to the usual mesh by the change that r²SCAN shows between the two. In HSE06, where we tested it, that leaves an error of about 2 meV per atom in an insulator, and up to 20 in a metal. Where both functionals give a crystal no moments and a gap of over 0.15 eV, and r²SCAN shows that the coarser mesh displaces its structure, that is corrected in the same way."}, "notes": ["PBE0 began from r²SCAN's result, and ran on a coarser k-mesh. Its energy is corrected to the usual mesh by the change that r²SCAN shows between the two, which in a metal leaves it uncertain by 5 to 20 meV per atom."], "structure": {"cell": {"a": 3.843, "b": 27.441, "c": 3.864}, "sites": [["Ba", "4i", 0, 0.1326, 0], ["Y", "2a", 0, 0, 0], ["Cu", "4j", 0, 0.2869, 0.5], ["Cu", "4j", 0, 0.4404, 0.5], ["O", "4i", 0, 0.4478, 0], ["O", "4j", 0, 0.0518, 0.5], ["O", "4j", 0, 0.219, 0.5], ["O", "4j", 0, 0.3529, 0.5]], "relaxed_in": "PBE0", "starting_structure": "a measured one from the Crystallography Open Database", "before_relaxation": {"space_group": "Cmmm", "cell": {"a": 3.871, "b": 27.231, "c": 3.84}, "sites": [["Ba", "4i", 0, 0.135, 0], ["Y", "2a", 0, 0, 0], ["Cu", "4j", 0, 0.287, 0.5], ["Cu", "4j", 0, 0.4386, 0.5], ["O", "4i", 0, 0.4475, 0], ["O", "4j", 0, 0.0521, 0.5], ["O", "4j", 0, 0.2182, 0.5], ["O", "4j", 0, 0.3544, 0.5]]}}, "values": {"volume_Å3_per_atom": 13.58, "density_g_per_cm3": 6.08, "formation_energy_eV_per_atom": -1.722, "band_gap_eV": 0.0, "magnetic_order": "ferrimagnetic", "net_spin_moment_μB_per_formula_unit": 0.33, "largest_atomic_spin_moment_μB": 0.68}, "measured": ["Measured at 295 K: a = 3.871 Å, b = 27.231 Å and c = 3.840 Å (Lightfoot et al., Acta Crystallographica C, 1991; COD 1000031). The relaxed volume is 0.7% larger. In the measured cell, the relaxed fractional coordinates put every atom within 0.07 Å of its measured place."], "notes_on_the_results": {"notes": ["Relaxed Ba₂YCu₄O₈: space group Cmmm, 15 atoms in the primitive cell, 13.58 Å³ per atom, 6.08 g/cm³", "Neighbours: Ba has 10 O at 2.75 to 3.06 Å. Y has 8 O at 2.40 Å [YO₈ cube]. Cu1 has 4 O (1 at 1.81, 1 at 1.86 and 2 at 1.93 Å) [CuO₄ square, angles 85 to 95°]. Cu2 has 5 O (2 at 1.93, 2 at 1.94 and 1 at 2.40 Å) [CuO₅ square pyramid]. O1 and O2 have 2 Cu at 1.93 to 1.94 Å (167 to 168° apart), 2 Y at 2.40 Å and 2 Ba at 2.93 to 2.94 Å. O3 has 3 Cu (1 at 1.86 and 2 at 1.93 Å) and 2 Ba at 3.06 Å. O4 has 2 Cu at 1.81 and 2.40 Å (180° apart) and 4 Ba at 2.75 Å. The shortest Cu–Cu distance is 2.79 Å, Y–Cu 3.18 Å, Ba–Cu 3.38 Å, Ba–Y 3.64 Å, Ba–Ba 3.84 Å and Y–Y 3.84 Å.", "Formation energy: −1.722 eV per atom, from bcc Ba (space group Im-3m), hcp Y (space group P6_3/mmc, ferromagnetic in the lowest state that our search found in PBE0, unlike the real metal), fcc Cu (space group Fm-3m) and O₂ molecules.", "Magnetism: undecided, since PBE0 can't rank its best parallel and opposed orders. The results here are for the one that is ferrimagnetic, with a net moment of 0.33 μB per formula unit (μ₀M = 0.019 T). Spins are parallel out to 3.27 Å, and opposed in all of the Cu2–Cu2 pairs at 3.84 Å and in all at 3.86 Å. That leaves out the Cu atoms with smaller moments. The pairs that O bridges at over 140° are Cu–O–Cu at 3.84 to 4.21 Å (167 to 180°), all opposed. The moments within atomic spheres, whose radii are about 0.4 of each atom's shortest bond and so grow with it, are Cu1 0.46 and −0.19; Cu2 ±0.68; O4 0.03 and 0.00 μB. r²SCAN searched the magnetic orders from ten collinear starts, and its best with opposed spins was then relaxed in PBE0, as were parallel spins. In PBE0 it lies 29 meV per Cu below them, give or take 75 on these k-meshes, which is too little to rank them. The order that can't be ranked against this one has a net moment. In r²SCAN itself, the best order with opposed spins lies 40 meV per magnetic atom below parallel spins.", "This order shifts atoms by up to 0.03 Å, which is averaged out in the structure above. Before that averaging, half of Cu2 has 5 O (2 at 1.93, 2 at 1.94 and 1 at 2.44 Å) and half has 5 O (2 at 1.94, 2 at 1.95 and 1 at 2.36 Å); half of Cu1 has 4 O at 1.81 to 1.90 Å and half has 4 O (1 at 1.82, 1 at 1.87 and 2 at 1.96 Å).", "r²SCAN had relaxed the crystal to 13.43 Å³ per atom.", "Band gap (PBE0): none, so it is a metal. The run keeps the crystal's symmetry, so it would miss a gap that needs orbitals or charges to order."]}, "run_times": {"this_calculation": ["r²SCAN single point, 11 runs (15 atoms): from 13 s (60 k-points, spin-polarised) to 45 s (112 k-points, spin-polarised, light settings) on 4 vCPUs, summing to 4.7 min.", "r²SCAN single point, 21 runs (spin-polarised): from 9 s (15 atoms, 196 k-points, light settings) to 3.2 min (30 atoms, 243 k-points) on 16 vCPUs, summing to 15 min.", "r²SCAN relaxation, 3 runs (spin-polarised): from 14 s (15 atoms, 196 k-points, 5 steps) to 85 s (30 atoms, 242 k-points, 4 steps) on 16 vCPUs (AMD EPYC), summing to 2.0 min.", "r²SCAN single point (30 atoms, 60 k-points, spin-polarised, light settings): 2.4 min on 16 vCPUs (Intel Xeon).", "r²SCAN+U single point, 13 runs: from 9 s (15 atoms, 112 k-points, light settings) to 52 s (30 atoms, 16 k-points, spin-polarised, light settings) on 4 vCPUs (AMD EPYC), summing to 5.3 min.", "r²SCAN+U single point, 23 runs (spin-polarised): from 12 s (30 atoms, 60 k-points, light settings) to 1.9 min (30 atoms, 98 k-points, light settings) on 16 vCPUs, summing to 14 min.", "r²SCAN+U search for the lowest filling of the orbitals, 2 runs (spin-polarised, light settings): 37 s (30 atoms, 9 k-points) and 2.5 min (15 atoms, 20 k-points) on 4 vCPUs (AMD EPYC).", "PBE0 single point, 5 runs (30 atoms, 30 k-points, spin-polarised): 12 to 26 min each on 32 vCPUs, summing to 92 min.", "PBE0 single point, 2 runs (15 atoms, 60 k-points, spin-polarised): 7.6 to 8.4 min each on 16 vCPUs (AMD EPYC).", "PBEsol+U single point, 5 runs (spin-polarised): from 15 s (15 atoms, 20 k-points) to 27 s (30 atoms, 9 k-points) on 4 vCPUs (AMD EPYC), summing to 1.8 min.", "PBEsol+U search for the lowest filling of the orbitals, 2 runs (30 atoms, 9 k-points, spin-polarised, light settings): 50 s to 6.8 min each on 4 vCPUs (AMD EPYC).", "PBE0 single point, with its SCF unconverged, 2 runs (30 atoms, 30 k-points, spin-polarised): 3.2 to 3.4 min each on 32 vCPUs.", "PBE0 relaxation, 2 runs (30 atoms, 30 k-points, spin-polarised, 8 steps): 36 to 66 min each on 32 vCPUs.", "PBE0 relaxation (15 atoms, 60 k-points, spin-polarised, 10 steps): 24 min on 16 vCPUs (AMD EPYC).", "Together these used 128 vCPU-hours."]}}